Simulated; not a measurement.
{"step": "Si3H8* → SiH3SiHSiH3* + H*", "covered_by": "PF3*, 5 in the cell, or 4.3 a nm²", "face": "CoSi(100)", "about": "Part of a network of reactions for the thermal atomic layer deposition of CoSi on itself. The slab was cut from the crystal at rev-vdW-DF2's lattice (a = 4.419 Å), and is 7.5 Å thick, with its lowest 50% of atoms held and Co and Si outermost. In rev-vdW-DF2 it had the lowest surface energy, by only 1 to 3%, of 29 endings of 6 low-index faces that aren't polar, each in its smallest cell, at chemical potentials midway between those of the film's equilibria with its two neighbouring solids. In rev-vdW-DF2's tests of this slab with Cl, CO and an adatom, a finer k-mesh than the energies' moved an energy of adsorption by up to 0.008 eV (0.5%), a wider cell (where the site was the same) by 0.005 eV (0.3%), and more held layers by 0.01 eV (0.7%), where the percentages are of those energies' mean size. The clean slab has no moment in rev-vdW-DF2, but r²SCAN+rVV10 has a magnetic state that is 20 meV an atom lower, which isn't used.", "method": "Plane-wave PAW DFT in our DFT code. rev-vdW-DF2 made the structures and vibrations, from starts that learned potentials proposed, and r²SCAN+rVV10, optB88-vdW and RPBE are single points on those structures. optB88-vdW is close kin to rev-vdW-DF2, so their agreement shows little. RPBE has no dispersion, so it binds large fragments too weakly, to the slab and to each other. A star marks what is adsorbed. Energies are electronic, with no zero-point energy unless they say so. PET-MAD ran with D3 dispersion. The slab is Co48Si48, with its lowest 48 atoms held, in a cell of 1.17 nm² by 27.5 Å, with a dipole correction. Its k-mesh is 2×2 shifted for structures and 3×3 for energies, which are extrapolated from a Gaussian smearing of 0.2 eV. Each energy had a search for lower electronic states. rev-vdW-DF2's also tested for a magnet, and the other methods have spin only where it found one. In a bond or a structure the slab's atoms are marked (s) and the layer's (l), and z is from the slab's highest atom under the layer alone. Atoms count as bonded within 1.22 times the sum of their covalent radii plus 0.1 Å, and hollows of different stacking aren't told apart. Wavenumbers are with the slab held still, so by the reduced mass the stretch of a bond to one of its atoms is too low, by up to about half where that atom is much the lighter. The layer is held still too, so the stretch of a heavy atom's bond to one of its light atoms can be several times too low. The layer's copies are spectators, and whatever the equation names is added to them. Every structure has that same count, which stay whole on the slab but are arranged anew, and its energy is taken against the layer alone, as its own search arranged it, which needn't be the lowest way. What is added can squeeze the spectators into the rest of a small cell, which can cost more than on a wide face at this coverage. Only a metal atom that is added, bare or in a complex, may bond to spectators, and not if one of its ligands is their like. Any other bond to one counts as another species, and so as another step. Whether such a layer would form, or last at a process's temperature, isn't tested here. Each reactant and product is at its lowest found, in a cell of its own with the whole layer. But Si3H8* was sought by landing the free molecule, so a lower form may lie behind a barrier. A path may pass through such a form, and the values still count from the given one.", "the_layer_alone_in_rev-vdW-DF2": {"copies_by_their_bonds": {"P to 1 Co": 5}}, "search": "The learned potential PET-MAD began 18 scans and 40 guesses with the bonds half made, tried tops in 112 further arrangements of the spectators, and refined the lowest. DFT tried 1 of its lowest paths, and a lower one may exist. Moves between sites, of the spectators too, are taken to be faster than the step.", "known_errors": ["Against 15 barriers of small molecules on Ru, Rh, Ir and NiAl, derived from measurements (three are those of functionals that match molecular beams, one of them RPBE), the mean absolute error was 0.41 eV (46% of the mean size) in rev-vdW-DF2, 0.50 (55%) in r²SCAN+rVV10, 0.35 (39%) in optB88-vdW and 0.16 (18%) in RPBE. On average rev-vdW-DF2 put the 7 from the gas 0.56 eV (77%) too low, the 5 splittings on the surface 0.29 eV (31%) too low and the 3 recombinations 0.28 eV (22%) too high. In rev-vdW-DF2, 29 differences between them of over 0.2 eV (0.87 on average) were 58% off, and 86% had the right sign. So rev-vdW-DF2 missed our pass mark (0.2 eV and 25%, with differences under 50% off and 85% right in sign). RPBE met it. Trends between faces are barely tested. No measured case had a halogen, a precursor or a large ligand, or was on Mo or a silicide.", "That check is of clean faces. Among spectators only two values were checked, water's binding among O on Ru and CO's barrier to burning among O on Rh (with 0.44 of a layer, against the measured 0.5), and the mean absolute error was 0.18 eV (20% of the mean size) in rev-vdW-DF2, 0.33 (37%) in r²SCAN+rVV10, 0.18 (21%) in optB88-vdW and 0.27 (30%) in RPBE. These are too few for a pass.", "A lower arrangement may exist. A fragment that is no step's reactant has seldom had such a start.", "Of 161 random states and tops on covered faces, a search twice as long from another seed found one lower by over 0.1 eV for 29 (18%), by 1.12 eV at most, and only a higher one for 25. It found one for 1 of the 2 that had none.", "In 14 random cases with no spin in the narrower cells, VASP's r²SCAN+rVV10 gave the saddles' heights over their two ends within 0.008 eV of this program's on average (1.0% of their mean size), and 0.04 eV at worst."], "outcome": "The top is a saddle that was converged on DFT's forces, with a negative curvature along its mode. DFT relaxations from its two sides gave the structures before and after it. Those could stop at 0.05 eV/Å, so either may be a shelf and no true minimum.", "top_above_the_reactants_eV": {"covered": {"rev-vdW-DF2": 1.28, "r²SCAN+rVV10": 1.24, "optB88-vdW": 1.43, "RPBE": 1.89, "range": "0.65 eV, 45% of their mean size (0.19 eV without RPBE)"}, "clean": {"rev-vdW-DF2": 0.29, "r²SCAN+rVV10": 0.31, "optB88-vdW": 0.31, "RPBE": 0.31}}, "top_above_the_free_molecule_eV": {"covered": {"rev-vdW-DF2": 0.1, "r²SCAN+rVV10": -0.14, "optB88-vdW": 0.18, "RPBE": 1.97, "range": "2.11 eV, 353% of their mean size (0.32 eV without RPBE)", "signs": "differ"}, "clean": {"rev-vdW-DF2": -3.18, "r²SCAN+rVV10": -3.7, "optB88-vdW": -2.84, "RPBE": -1.79}}, "top_above_the_products_eV": {"covered": {"rev-vdW-DF2": 1.15, "r²SCAN+rVV10": 1.36, "optB88-vdW": 1.04, "RPBE": 0.78, "range": "0.58 eV, 54% of their mean size (0.32 eV without RPBE)"}, "clean": {"rev-vdW-DF2": 0.7, "r²SCAN+rVV10": 0.73, "optB88-vdW": 0.62, "RPBE": 0.69}}, "reaction_energy_eV": {"clean": {"rev-vdW-DF2": -0.41, "r²SCAN+rVV10": -0.42, "optB88-vdW": -0.3, "RPBE": -0.38}}, "rise_of_the_top_from_the_clean_face_eV": {"rev-vdW-DF2": 3.28, "r²SCAN+rVV10": 3.55, "optB88-vdW": 3.02, "RPBE": 3.76, "range": "0.74 eV, 22% of their mean size (0.53 eV without RPBE)", "signs": "agree"}, "entrance": "PET-MAD pressed the molecule through the layer onto the slab and lifted it off in several ways, and DFT relaxed only the highest point of the lowest one or two, with the height of its centre held and springs that keep its bonds from stretching far, which can raise it. A point whose layer then moved by over 0.8 Å is passed over, so the easiest way in may be lower. It lay 4.7 Å from the slab, and at -0.25 eV against the free molecule in rev-vdW-DF2. So no clear barrier over the gas was seen, but the potential may hide one further in.", "rates": {"about": "By transition-state theory, at kT/h over the highest in free energy of the top and the two sides, with no tunnelling, diffusion or count of equivalent paths. Where two fragments meet, a constant is per site, and is to be multiplied by both coverages. The adsorbate's atoms vibrate harmonically on a rigid slab, with imaginary modes and those under 50 cm⁻¹ raised to that, which understates the entropy of what is loosely bound. They leave out the layer's own vibrations and the entropy of its arrangements.", "°C": [200, 300, 400], "forward": {"rev-vdW-DF2_zero_point_change_to_the_top_eV": -0.04, "rev-vdW-DF2_prefactor_over_the_top_at_300_°C_per_s": "5.2e+11", "log10_rate_constant_per_s": {"rev-vdW-DF2": [-1.5, 0.8, 2.5], "r²SCAN+rVV10": [-1.0, 1.2, 2.8], "optB88-vdW": [-3.1, -0.5, 1.3], "RPBE": [-8.0, -4.6, -2.1], "range": [7.0, 5.8, 4.9], "range_without_RPBE": [2.1, 1.7, 1.5]}}, "backward": {"rev-vdW-DF2_zero_point_change_to_the_top_eV": -0.05, "rev-vdW-DF2_prefactor_over_the_top_at_300_°C_per_s": "5.8e+13", "log10_rate_constant_per_s": {"rev-vdW-DF2": [2.0, 4.1, 5.6], "r²SCAN+rVV10": [-0.3, 2.2, 4.0], "optB88-vdW": [3.1, 5.0, 6.4], "RPBE": [5.8, 7.3, 8.3], "range": [6.1, 5.1, 4.3], "range_without_RPBE": [3.4, 2.8, 2.4]}}, "from_the_gas": {"about": "Of an ideal gas that is trapped at every collision, and then either leaves or takes this step, on 15 sites a nm². It assumes a free way to where the path begins, which may be a ready hole in the layer, so the real chance may be orders of magnitude lower.", "collisions_per_site_and_s_at_10_Pa": [8400.0, 7600.0, 7000.0], "log10_chance_per_collision_if_the_way_in_is_free": {"rev-vdW-DF2": [-7.3, -7.0, -6.8], "r²SCAN+rVV10": [-4.7, -4.9, -4.9], "optB88-vdW": [-8.1, -7.7, -7.4], "RPBE": [-27.2, -23.4, -20.7], "range": [22.5, 18.5, 15.8], "range_without_RPBE": [3.4, 2.8, 2.5]}}}, "in_rev-vdW-DF2": {"apart": {"Si3H8*": "Si to 1 Co; H to 1 Co", "H*": "H to 1 Co", "SiH3SiHSiH3*": "Si to 1 Co and 1 Si; H to 1 Si (×2); Si to 2 Co and 2 Si"}, "along_the_path": {"before": {"eV_against_the_top_on_the_structures_mesh": -1.26, "parting_Si5–H6_Å": 1.49, "bonded": "Si to 1 Co; H to 1 Co"}, "top": {"eV_against_the_top_on_the_structures_mesh": 0.0, "parting_Si5–H6_Å": 1.86, "bonded": "Si to 1 Co and 1 Si; H to 1 Co; Si to 1 Si; H to 1 Si"}, "after": {"eV_against_the_top_on_the_structures_mesh": -0.81, "parting_Si5–H6_Å": 2.51, "bonded": "Si to 1 Co and 1 Si (×2); H to 2 Co; H to 1 Co and 1 Si"}}, "at_the_top": {"bonds_to_the_slab_Å": {"Si1–Co(s)": [2.3], "Si1–Si(s)": [2.93], "H4–Co(s)": [1.51], "Si5–Si(s)": [2.78], "H6–Si(s)": [1.69]}, "own_bonds_Å": {"Si1–H2": 1.5, "Si1–H3": 1.5, "Si1–H4": 1.81, "Si1–Si5": 2.3, "Si5–H6": 1.86, "Si5–H7": 1.48, "Si5–Si8": 2.36, "Si8–H9": 1.5, "Si8–H10": 1.49, "Si8–H11": 1.49}, "bader_charge_e": -0.05, "bader_charges_e": {"Si1": 1.67, "Si5": 0.7, "Si8": 2.09}, "work_function_eV": {"the_layer_alone": 5.52, "with_it": 5.18}, "wavenumbers_cm-1": "752i 67 89 117 142 143 177 214 247 398 409 447 462 490 512 569 595 664 720 829 851 865 911 915 939 1346 1905 2078 2125 2128 2181 2196 2271", "to_the_nearest_spectators_Å": ["H7–P(l) 2.37", "H4–F(l) 2.46", "Si5–F(l) 2.87"], "structure_Å": "Si1 0.00 0.00 2.11; H2 0.51 0.91 3.18; H3 -1.50 0.08 2.19; H4 1.32 0.80 1.15; Si5 0.64 -2.16 2.58; H6 0.68 -2.98 0.91; H7 -0.56 -3.03 2.54; Si8 1.47 -2.36 4.78; H9 0.25 -1.95 5.53; H10 1.85 -3.75 5.18; H11 2.57 -1.40 5.05; Si(s) -1.45 1.12 -0.17; Co(s) 0.70 0.18 -0.08; Si(s) 1.71 -1.97 0.03; P(l) -2.87 -3.27 2.10; F(l) 3.06 1.67 2.65; F(l) 0.62 -5.00 2.99"}}, "notes": ["The clean face's top is no saddle.", "Past the top further bonds part, to give SiH3SiHSiH2* + 2 H*, so the path doesn't end at the equation's products."], "doubts": ["Some of these results are doubtful; see the notes after them."], "notes_on_the_results": {"doubts": ["In rev-vdW-DF2 2 of 4 starts of Si3H8* on the clean face didn't stay as they were. The lowest of those became SiH3SiH2SiH2* + H*, 0.19 eV above the given state, which may be short-lived.", "On PET-MAD 58 of 112 starts of Si3H8* on the clean face broke up, so it may split as it lands. Its state is only the lowest that stayed whole."]}, "run_times": ["a search for a fragment's layers with the learned potential PET-MAD (132 atoms): 3,594 s on 16 vCPUs (AMD EPYC).", "anneals by molecular dynamics, and relaxations with a learned potential, and not DFT (116 atoms): 90 s on one shared H100.", "relaxations with a learned potential, and not DFT (116 atoms): 2 s on one shared H100.", "rev-vdW-DF2 relaxation of a slab in our DFT code, 4 runs (116 atoms): 132 to 266 s each on 16 vCPUs (AMD EPYC).", "rev-vdW-DF2 single point on a slab in our DFT code, with a search for lower electronic states, 4 runs (116 to 127 atoms): 48 to 1,002 s each on 16 vCPUs (AMD EPYC, Intel Xeon).", "a search for a fragment's poses with the learned potential PET-MAD (107 atoms): 1,563 s on 16 vCPUs (AMD EPYC).", "a search for a step's saddles with the learned potential PET-MAD, 2 runs (107 to 127 atoms): 1,077 to 3,291 s each on 16 vCPUs (AMD EPYC, Intel Xeon).", "a search for a fragment's poses among spectators with the learned potential PET-MAD (127 atoms): 1,324 s on 16 vCPUs (Intel Xeon).", "rev-vdW-DF2 search for a saddle and its ends in our DFT code, with the learned potential PET-MAD choosing the steps (127 atoms): 2,098 s on 16 vCPUs (Intel Xeon).", "r²SCAN+rVV10 single point on a slab in our DFT code, with a search for lower electronic states, 2 runs (116 to 127 atoms): 191 to 554 s each on 16 vCPUs (AMD EPYC, Intel Xeon).", "optB88-vdW single point on a slab in our DFT code, with a search for lower electronic states, 2 runs (116 to 127 atoms): 86 to 100 s each on 16 vCPUs (Intel Xeon).", "RPBE single point on a slab in our DFT code, with a search for lower electronic states, 2 runs (116 to 127 atoms): 61 to 67 s each on 16 vCPUs (AMD EPYC).", "rev-vdW-DF2 force constants of an adsorbate by finite differences in our DFT code, 2 runs (127 atoms): 572 to 782 s each on 16 vCPUs (AMD EPYC, Intel Xeon)."]}